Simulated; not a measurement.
{"material": "VIr on 3C-SiC(110)", "family": "contacts to silicon carbide", "design": {"semiconductor": "3C-SiC", "face": "(110)", "contact": "VIr"}, "name": "VIr on 3C-SiC(110)", "semiconductor": "3C-SiC", "semiconductor_face": "(110)", "contact": "VIr", "contact_structure": "relaxed from COD 2310206", "contact_space_group": "Cmmm", "spin": "none, so any magnetic order is left out", "terminating_element": null, "segregated_element": null, "method": "Periodic cells of alternating semiconductor and contact, each with two interfaces and its own orientation of the contact, which takes the strain. The learned potential PET-MAD chose each cell's endings and arrangement. Our DFT code then relaxed all but the semiconductor's middle in r²SCAN (PAW, 480 eV). A barrier joins r²SCAN's Fermi level to the bulk's HSE06 band edges through the electrostatic potential in that middle, with spin–orbit coupling in the valence edge. It and the interface energy are means of the cell's two interfaces. The interface energy is against the bulk semiconductor and the strained contact, whose strain energy is the learned potential's, at the chemical potentials given, which are in the middle of any range that is left free, and against the pure element for any added atoms. That with no reservoir has each cell at the potentials that favour it least, of those that the two crystals allow. A relaxation has settled once its forces are under 0.12 eV/Å and the next step promises under 0.03 eV, or once they are under 0.35 eV/Å and two steps have gained under 0.03 eV.", "check_against_measurements": {"summary": "This method failed its comparison with measurements on such contacts. Against 8 published barriers of cleanly laid or reacted contacts on bare 6H-SiC, it was 0.39 eV off (root mean square), and 0.18 eV too high on average. Seven more, on oxygen-covered 3C-SiC, were 0.71 eV too low. Over all 15, the difference between two contacts was 0.51 eV off, which is worse than the 0.41 eV of predicting none, and had the right sign in only 12 of 23 pairs that differ by 0.2 eV or more. Most compounds, and interface energies, are unchecked. The calculated gaps are 0.11 to 0.14 eV under the measured ones in Hara's thesis (Kyoto University). So these values are this method's, and aren't known to be a real contact's.", "properties": {}}, "notes": ["every interface is clean and at 0 K; the search lets the outer 3 to 4 Å of each crystal mix, which for a reactive metal can take up most or all of the contact, as that may be only 11 Å thick", "the search is short and can miss the lowest arrangement, and the barriers have no image lowering or band bending", "the k-mesh is shifted to leave out the zone's centre, so states at a band's very edge aren't sampled; a negative barrier means that the Fermi level lies in the band, and its size is rough", "VASP supplied the band edges' small steps from the k-mesh to the true extrema, and the spin–orbit shift"], "electron_barrier_eV": 0.61, "hole_barrier_eV": 1.61, "hse06_band_gap_eV": 2.22, "interface_energy_J_per_m2": 2.44, "interface_energy_with_no_reservoir_J_per_m2": 2.54, "values_are": "means over the cells", "cells_without_a_result": 0, "barrier_standard_error_eV": 0.16, "barrier_standard_error_is": "from the 0.27 eV by which such a contact's cells usually scatter", "chemical_potentials_against_the_elements_eV": {"Si": -0.36, "C": -0.36, "V": -0.61, "Ir": -0.61}, "cells": [{"contact_face": "(201)", "contact_strains_percent": [1.8, -2.6], "area_angstrom2": 53.6, "formula": "C51Ir28Si52V28", "electron_barrier_eV": 0.69, "hole_barrier_eV": 1.53, "interface_energy_J_per_m2": 2.41, "k_mesh": [6, 4, 1], "largest_force_eV_per_angstrom": 0.104, "relaxation_settled": true, "thickest_mixed_layer_angstrom": 0.0, "contact_atoms": 56, "contact_atoms_over_3.6_angstrom_from_the_semiconductors": 40, "structure_from_the_learned_potential": {"lattice_angstrom": [[3.079, 4.354, 0.0], [-9.236, 4.354, 0.0], [3.791, -2.744, 34.722]], "species": ["V", "V", "Ir", "Ir", "Ir", "Ir", "V", "V", "Ir", "Ir", "V", "Ir", "Ir", "V", "V", "V", "Si", "C", "Si", "Si", "C", "C", "Si", "C", "Si", "Si", "C", "C", "Si", "Si", "C", "Si", "C", "Si", "C", "Si", "C", "Si", "C", "Si", "C", "Si", "C", "Si", "C", "Si", "C", "Si", "C", "Si", "C", "Si", "C", "Si", "C", "Si", "C", "Si", "C", "Si", "C", "Si", "C", "Si", "C", "Si", "C", "Si", "C", "Si", "C", "Si", "C", "Si", "C", "Si", "C", "Si", "C", "Si", "C", "Si", "C", "Si", "C", "Si", "C", "Si", "C", "Si", "C", "Si", "C", "Si", "C", "Si", "C", "C", "Si", "Si", "Si", "C", "C", "C", "C", "Si", "Si", "C", "C", "Si", "Si", "C", "C", "Si", "Si", "Si", "C", "Si", "C", "Ir", "V", "V", "V", "Ir", "Ir", "V", "Ir", "V", "V", "V", "Ir", "Ir", "Ir", "V", "Ir", "V", "V", "Ir", "Ir", "Ir", "Ir", "V", "V", "V", "V", "Ir", "Ir", "Ir", "Ir", "V", "V", "V", "V", "Ir", "Ir", "Ir", "Ir", "V", "V"], "cartesian_positions_angstrom": [[-5.247, 6.338, -12.734], [-0.707, 4.072, -12.562], [-6.556, 4.005, -12.534], [1.747, 3.298, -12.486], [-2.772, 5.572, -12.48], [-1.952, 1.761, -12.42], [0.487, 1.045, -12.268], [-4.032, 3.2, -12.23], [-5.381, 7.847, -10.661], [-4.737, 5.157, -10.597], [-7.168, 5.751, -10.567], [-0.733, 5.573, -10.483], [-0.165, 2.703, -10.317], [1.661, 4.537, -10.279], [-6.004, 2.857, -10.272], [-2.661, 3.822, -10.27], [-1.749, 1.994, -8.606], [-6.298, 7.666, -8.598], [-4.736, 6.466, -8.556], [-4.506, 2.105, -8.382], [-3.068, 3.288, -8.388], [-6.139, 3.123, -8.387], [1.195, 2.549, -8.297], [-7.733, 5.468, -7.0], [-0.008, 0.022, -7.013], [-6.182, 4.344, -6.981], [-4.647, 5.424, -6.953], [-1.514, 1.128, -6.929], [-3.069, 4.364, -6.919], [0.11, 4.279, -6.88], [-1.477, 5.355, -6.887], [-4.629, 6.531, -5.408], [-6.166, 3.267, -5.406], [-1.529, 6.524, -5.38], [-3.082, 3.272, -5.378], [-7.689, 6.516, -5.393], [-6.16, 7.629, -5.436], [-1.541, 2.194, -5.38], [0.016, 3.245, -5.337], [-6.157, 4.354, -3.848], [-4.618, 5.442, -3.848], [-3.079, 4.354, -3.848], [-1.539, 5.442, -3.848], [-9.236, 4.354, -3.848], [-7.696, 5.442, -3.848], [0.0, 4.354, -3.848], [-1.539, 1.088, -3.848], [-4.618, 6.531, -2.309], [-6.157, 3.265, -2.309], [-4.618, 2.177, -2.309], [-3.079, 3.265, -2.309], [-7.696, 6.531, -2.309], [-6.157, 7.619, -2.309], [-1.539, 2.177, -2.309], [0.0, 3.265, -2.309], [-6.157, 4.354, -0.77], [-4.618, 5.442, -0.77], [-3.079, 4.354, -0.77], [-1.539, 5.442, -0.77], [-6.157, 8.708, -0.77], [-7.696, 5.442, -0.77], [0.0, 4.354, -0.77], [-1.539, 1.088, -0.77], [-4.618, 6.531, 0.77], [-6.157, 3.265, 0.77], [-4.618, 2.177, 0.77], [-3.079, 3.265, 0.77], [-7.696, 6.531, 0.77], [-6.157, 7.619, 0.77], [-1.539, 2.177, 0.77], [0.0, 3.265, 0.77], [-6.157, 4.354, 2.309], [-4.618, 5.442, 2.309], [-3.079, 4.354, 2.309], [-1.539, 5.442, 2.309], [-9.236, 4.354, 2.309], [-7.696, 5.442, 2.309], [0.0, 4.354, 2.309], [-1.539, 1.088, 2.309], [-4.618, 6.531, 3.848], [-6.157, 3.265, 3.848], [-4.618, 2.177, 3.848], [-3.079, 3.265, 3.848], [-7.696, 6.531, 3.848], [-6.157, 7.619, 3.848], [-1.539, 2.177, 3.848], [0.0, 3.265, 3.848], [-6.158, 4.35, 5.404], [-4.621, 5.443, 5.387], [-3.081, 4.354, 5.379], [-1.542, 5.441, 5.389], [-9.234, 4.352, 5.401], [-7.693, 5.442, 5.401], [0.002, 4.353, 5.38], [-1.538, 1.085, 5.381], [-1.535, 2.18, 6.909], [-3.082, 3.258, 6.9], [0.004, 3.264, 6.908], [-4.626, 6.53, 6.927], [-4.623, 2.175, 6.931], [1.548, 2.176, 6.948], [-6.162, 3.259, 6.959], [-6.154, 7.627, 6.957], [-1.538, 1.079, 8.438], [-4.618, 5.414, 8.443], [0.002, 4.364, 8.44], [-3.092, 4.342, 8.437], [-1.554, 5.415, 8.462], [-7.681, 5.423, 8.505], [0.004, 0.019, 8.523], [-6.161, 4.323, 8.534], [-3.105, 3.216, 9.877], [0.005, 3.258, 9.888], [-1.535, 2.178, 9.963], [-4.732, 6.474, 9.984], [1.566, 2.225, 10.013], [-6.147, 7.631, 9.998], [-1.549, 6.43, 10.062], [-6.152, 3.251, 10.104], [-5.33, 4.834, 11.734], [-3.148, 3.592, 11.768], [0.062, 3.391, 11.825], [-3.415, 6.898, 12.07], [-1.598, 1.378, 12.167], [-6.569, 7.471, 12.177], [-8.207, 5.19, 12.261], [-1.43, 5.391, 12.253], [-6.236, 5.603, 13.91], [-1.696, 3.28, 13.994], [-4.978, 2.812, 14.063], [-3.648, 5.029, 14.076], [-4.474, 7.721, 14.208], [0.875, 2.639, 14.236], [-0.481, 0.375, 14.269], [0.12, 5.437, 14.385], [-8.12, 5.155, 16.032], [-3.512, 2.981, 15.972], [-6.343, 7.163, 16.203], [-1.777, 4.97, 16.218], [-5.65, 4.375, 16.17], [-1.037, 2.168, 16.252], [-3.865, 6.385, 16.325], [0.71, 4.158, 16.418], [2.331, 4.608, 18.063], [-2.301, 6.796, 18.006], [1.003, 2.277, 18.234], [-3.66, 4.466, 18.2], [-7.535, 3.824, 18.218], [-2.946, 1.644, 18.215], [-5.795, 5.862, 18.397], [-1.212, 3.669, 18.406], [0.452, 4.109, 20.029], [-4.207, 6.284, 20.071], [-0.879, 1.76, 20.219], [-5.534, 3.938, 20.214], [-6.343, 7.648, 20.272], [-1.769, 5.489, 20.227], [-7.69, 5.313, 20.444], [-3.088, 3.138, 20.367]]}, "structure_relaxed_in_r2scan": {"lattice_angstrom": [[3.079, 4.354, 0.0], [-9.236, 4.354, 0.0], [3.726, -2.752, 34.726]], "species": ["V", "V", "Ir", "Ir", "Ir", "Ir", "V", "V", "Ir", "Ir", "V", "Ir", "Ir", "V", "V", "V", "Si", "C", "Si", "Si", "C", "C", "Si", "C", "Si", "Si", "C", "C", "Si", "Si", "C", "Si", "C", "Si", "C", "Si", "C", "Si", "C", "Si", "C", "Si", "C", "Si", "C", "Si", "C", "Si", "C", "Si", "C", "Si", "C", "Si", "C", "Si", "C", "Si", "C", "Si", "C", "Si", "C", "Si", "C", "Si", "C", "Si", "C", "Si", "C", "Si", "C", "Si", "C", "Si", "C", "Si", "C", "Si", "C", "Si", "C", "Si", "C", "Si", "C", "Si", "C", "Si", "C", "Si", "C", "Si", "C", "Si", "C", "C", "Si", "Si", "Si", "C", "C", "C", "C", "Si", "Si", "C", "C", "Si", "Si", "C", "C", "Si", "Si", "Si", "C", "Si", "C", "Ir", "V", "V", "V", "Ir", "Ir", "V", "Ir", "V", "V", "V", "Ir", "Ir", "Ir", "V", "Ir", "V", "V", "Ir", "Ir", "Ir", "Ir", "V", "V", "V", "V", "Ir", "Ir", "Ir", "Ir", "V", "V", "V", "V", "Ir", "Ir", "Ir", "Ir", "V", "V"], "cartesian_positions_angstrom": [[-5.216, 6.249, -12.746], [-0.667, 4.017, -12.569], [-6.501, 3.912, -12.531], [1.796, 3.251, -12.483], [-2.71, 5.489, -12.458], [-1.882, 1.69, -12.423], [0.608, 0.985, -12.296], [-3.943, 3.15, -12.218], [-5.336, 7.778, -10.66], [-4.727, 5.084, -10.595], [-7.169, 5.648, -10.486], [-0.644, 5.552, -10.446], [-0.147, 2.599, -10.312], [1.723, 4.534, -10.333], [-6.028, 2.792, -10.249], [-2.598, 3.821, -10.261], [-1.78, 1.954, -8.622], [-6.288, 7.655, -8.595], [-4.736, 6.442, -8.549], [-4.49, 2.099, -8.389], [-3.058, 3.298, -8.385], [-6.132, 3.128, -8.394], [1.19, 2.572, -8.277], [-7.735, 5.469, -6.998], [-0.002, 0.016, -7.011], [-6.183, 4.344, -6.973], [-4.643, 5.423, -6.951], [-1.516, 1.123, -6.932], [-3.06, 4.369, -6.914], [0.104, 4.278, -6.869], [-1.474, 5.362, -6.888], [-4.632, 6.53, -5.409], [-6.168, 3.264, -5.406], [-1.526, 6.525, -5.385], [-3.08, 3.273, -5.377], [-7.694, 6.515, -5.391], [-6.166, 7.626, -5.43], [-1.537, 2.195, -5.384], [0.015, 3.245, -5.326], [-6.157, 4.354, -3.848], [-4.618, 5.442, -3.848], [-3.079, 4.354, -3.848], [-1.539, 5.442, -3.848], [-9.236, 4.354, -3.848], [-7.696, 5.442, -3.848], [0.0, 4.354, -3.848], [-1.539, 1.088, -3.848], [-4.618, 6.531, -2.309], [-6.157, 3.265, -2.309], [-4.618, 2.177, -2.309], [-3.079, 3.265, -2.309], [-7.696, 6.531, -2.309], [-6.157, 7.619, -2.309], [-1.539, 2.177, -2.309], [0.0, 3.265, -2.309], [-6.157, 4.354, -0.77], [-4.618, 5.442, -0.77], [-3.079, 4.354, -0.77], [-1.539, 5.442, -0.77], [-6.157, 8.708, -0.77], [-7.696, 5.442, -0.77], [0.0, 4.354, -0.77], [-1.539, 1.088, -0.77], [-4.618, 6.531, 0.77], [-6.157, 3.265, 0.77], [-4.618, 2.177, 0.77], [-3.079, 3.265, 0.77], [-7.696, 6.531, 0.77], [-6.157, 7.619, 0.77], [-1.539, 2.177, 0.77], [0.0, 3.265, 0.77], [-6.157, 4.354, 2.309], [-4.618, 5.442, 2.309], [-3.079, 4.354, 2.309], [-1.539, 5.442, 2.309], [-9.236, 4.354, 2.309], [-7.696, 5.442, 2.309], [0.0, 4.354, 2.309], [-1.539, 1.088, 2.309], [-4.618, 6.531, 3.848], [-6.157, 3.265, 3.848], [-4.618, 2.177, 3.848], [-3.079, 3.265, 3.848], [-7.696, 6.531, 3.848], [-6.157, 7.619, 3.848], [-1.539, 2.177, 3.848], [0.0, 3.265, 3.848], [-6.157, 4.35, 5.402], [-4.618, 5.439, 5.381], [-3.077, 4.354, 5.378], [-1.538, 5.441, 5.388], [-9.234, 4.35, 5.398], [-7.694, 5.44, 5.398], [0.006, 4.354, 5.38], [-1.534, 1.088, 5.386], [-1.529, 2.186, 6.921], [-3.076, 3.257, 6.901], [0.012, 3.267, 6.909], [-4.622, 6.522, 6.922], [-4.618, 2.174, 6.932], [1.553, 2.178, 6.944], [-6.159, 3.254, 6.954], [-6.151, 7.622, 6.946], [-1.535, 1.092, 8.459], [-4.618, 5.402, 8.43], [0.01, 4.373, 8.432], [-3.086, 4.341, 8.428], [-1.546, 5.416, 8.465], [-7.681, 5.411, 8.496], [0.002, 0.014, 8.505], [-6.161, 4.309, 8.534], [-3.106, 3.224, 9.893], [0.015, 3.25, 9.865], [-1.51, 2.151, 10.017], [-4.728, 6.46, 9.976], [1.579, 2.234, 9.966], [-6.141, 7.613, 9.954], [-1.563, 6.424, 10.063], [-6.159, 3.25, 10.122], [-5.336, 4.786, 11.705], [-3.163, 3.542, 11.744], [0.095, 3.48, 11.754], [-3.42, 6.796, 12.056], [-1.481, 1.497, 12.294], [-6.618, 7.396, 12.103], [-7.996, 5.033, 12.365], [-1.4, 5.366, 12.261], [-6.269, 5.532, 13.892], [-1.712, 3.3, 14.127], [-5.022, 2.741, 14.064], [-3.671, 4.906, 14.048], [-4.504, 7.596, 14.186], [0.738, 2.488, 14.154], [-0.569, 0.143, 14.334], [0.12, 5.359, 14.409], [-8.191, 5.028, 15.998], [-3.576, 2.876, 16.003], [-6.396, 7.035, 16.165], [-1.796, 4.879, 16.215], [-5.683, 4.279, 16.146], [-1.076, 2.071, 16.263], [-3.89, 6.283, 16.342], [0.685, 4.03, 16.428], [2.298, 4.503, 18.047], [-2.33, 6.725, 18.004], [0.99, 2.177, 18.226], [-3.669, 4.385, 18.198], [-7.569, 3.729, 18.203], [-2.974, 1.546, 18.216], [-5.803, 5.769, 18.403], [-1.215, 3.569, 18.427], [0.45, 4.026, 20.033], [-4.222, 6.205, 20.063], [-0.88, 1.677, 20.231], [-5.546, 3.868, 20.218], [-6.351, 7.573, 20.282], [-1.788, 5.405, 20.231], [-7.677, 5.237, 20.42], [-3.096, 3.039, 20.367]]}}, {"contact_face": "(111)", "contact_strains_percent": [4.0, -6.5], "area_angstrom2": 67.0, "formula": "C68Ir36Si70V36", "electron_barrier_eV": 0.63, "hole_barrier_eV": 1.59, "interface_energy_J_per_m2": 2.33, "k_mesh": [4, 4, 1], "largest_force_eV_per_angstrom": 0.113, "relaxation_settled": true, "thickest_mixed_layer_angstrom": 0.0, "contact_atoms": 72, "contact_atoms_over_3.6_angstrom_from_the_semiconductors": 48, "structure_from_the_learned_potential": {"lattice_angstrom": [[-6.157, -4.354, 0.0], [3.079, -8.707, 0.0], [-3.702, -0.586, 36.22]], "species": ["V", "V", "V", "Ir", "Ir", "Ir", "Ir", "Ir", "Ir", "V", "V", "V", "Ir", "V", "V", "V", "Ir", "Ir", "Si", "Si", "Si", "Si", "C", "Si", "C", "C", "Si", "Si", "C", "C", "C", "Si", "Si", "C", "Si", "C", "C", "C", "Si", "Si", "Si", "Si", "C", "C", "Si", "C", "Si", "C", "Si", "C", "C", "C", "Si", "C", "Si", "Si", "Si", "C", "Si", "C", "Si", "C", "Si", "C", "Si", "C", "Si", "C", "Si", "C", "Si", "C", "Si", "C", "Si", "C", "Si", "C", "Si", "C", "Si", "C", "Si", "C", "Si", "C", "Si", "C", "Si", "C", "Si", "C", "Si", "C", "Si", "C", "Si", "C", "Si", "C", "Si", "C", "Si", "C", "Si", "C", "Si", "C", "Si", "C", "Si", "C", "Si", "C", "Si", "C", "Si", "C", "Si", "C", "Si", "C", "Si", "C", "Si", "C", "Si", "C", "Si", "C", "Si", "C", "Si", "C", "Si", "C", "C", "Si", "Si", "C", "C", "C", "Si", "Si", "Si", "C", "C", "C", "Si", "Si", "C", "Si", "C", "Si", "C", "Si", "V", "Ir", "V", "V", "Ir", "Ir", "V", "V", "V", "Ir", "Ir", "Ir", "Ir", "Ir", "Ir", "V", "V", "V", "V", "V", "V", "Ir", "Ir", "Ir", "Ir", "Ir", "Ir", "V", "V", "V", "V", "V", "V", "Ir", "Ir", "Ir", "Ir", "Ir", "Ir", "V", "V", "V", "V", "V", "V", "Ir", "Ir", "Ir", "Ir", "Ir", "Ir", "V", "V", "V"], "cartesian_positions_angstrom": [[-0.37, -4.308, -15.366], [-1.454, -8.643, -15.343], [-5.537, -4.352, -15.291], [-2.935, -4.731, -15.281], [1.169, -9.089, -15.212], [-3.931, -9.126, -15.196], [0.17, -6.662, -14.305], [-4.906, -6.697, -14.23], [-0.939, -10.957, -14.235], [-1.428, -2.65, -14.07], [-3.564, -11.582, -13.801], [-2.41, -7.215, -13.793], [-1.481, -4.886, -13.005], [-3.963, -4.411, -13.016], [-0.113, -8.837, -12.986], [0.97, -4.469, -12.994], [-0.182, -0.756, -12.538], [-2.899, -9.495, -12.508], [-4.562, -6.57, -11.716], [1.376, -6.71, -11.689], [-1.361, -10.989, -11.616], [-1.633, -2.311, -11.521], [-2.983, -5.525, -11.514], [-1.467, -6.773, -11.477], [-0.071, -5.449, -11.46], [0.04, -9.839, -11.305], [3.041, -8.688, -10.17], [-3.066, -8.727, -10.144], [-4.63, -7.605, -10.08], [-4.607, -3.316, -10.03], [1.521, -7.58, -10.004], [-3.059, -4.402, -9.988], [-0.001, -4.353, -9.97], [-1.536, -3.306, -9.952], [0.018, -8.71, -9.891], [-1.528, -7.672, -9.883], [-0.011, -1.079, -8.557], [-3.08, -9.795, -8.539], [-4.624, -6.522, -8.511], [-1.542, -10.894, -8.492], [1.544, -6.514, -8.472], [-1.538, -2.178, -8.448], [-3.08, -5.455, -8.449], [0.006, -5.437, -8.439], [-1.537, -6.529, -8.418], [0.005, -9.818, -8.397], [-3.082, -13.063, -6.97], [-4.619, -7.612, -6.958], [-3.077, -8.705, -6.964], [-1.547, -11.975, -6.944], [1.54, -7.618, -6.937], [-1.536, -3.268, -6.915], [-3.082, -4.351, -6.921], [-1.538, -7.622, -6.901], [0.004, -4.35, -6.913], [0.001, -8.71, -6.892], [-1.541, -6.529, -5.376], [-3.081, -9.791, -5.408], [-1.537, -2.176, -5.383], [-3.079, -5.44, -5.386], [1.543, -6.532, -5.392], [-0.001, -9.803, -5.37], [-4.617, -6.53, -5.399], [0.002, -5.444, -5.382], [-1.545, -10.886, -5.394], [0.0, -1.086, -5.41], [0.0, -4.354, -3.848], [-1.539, -7.619, -3.848], [0.0, 0.0, -3.848], [-1.539, -3.265, -3.848], [-3.079, -8.708, -3.848], [1.539, -7.619, -3.848], [-3.079, -4.354, -3.848], [-4.618, -7.619, -3.848], [0.0, -8.708, -3.848], [-1.539, -11.973, -3.848], [-4.618, -6.531, -2.309], [0.0, -5.442, -2.309], [-1.539, -10.884, -2.309], [0.0, -1.088, -2.309], [-1.539, -6.531, -2.309], [-3.079, -9.796, -2.309], [-1.539, -2.177, -2.309], [-3.079, -5.442, -2.309], [1.539, -6.531, -2.309], [0.0, -9.796, -2.309], [-3.079, -4.354, -0.77], [-4.618, -7.619, -0.77], [0.0, -8.708, -0.77], [-1.539, -11.973, -0.77], [0.0, -4.354, -0.77], [-1.539, -7.619, -0.77], [0.0, 0.0, -0.77], [-1.539, -3.265, -0.77], [-3.079, -8.708, -0.77], [1.539, -7.619, -0.77], [-1.539, -2.177, 0.77], [-3.079, -5.442, 0.77], [1.539, -6.531, 0.77], [0.0, -9.796, 0.77], [-4.618, -6.531, 0.77], [0.0, -5.442, 0.77], [-1.539, -10.884, 0.77], [0.0, -1.088, 0.77], [-1.539, -6.531, 0.77], [-3.079, -9.796, 0.77], [0.0, 0.0, 2.309], [-1.539, -3.265, 2.309], [-3.079, -8.708, 2.309], [1.539, -7.619, 2.309], [-3.079, -4.354, 2.309], [-4.618, -7.619, 2.309], [0.0, -8.708, 2.309], [-4.618, -3.265, 2.309], [0.0, -4.354, 2.309], [-1.539, -7.619, 2.309], [-1.539, -10.884, 3.848], [0.0, -1.088, 3.848], [-1.539, -6.531, 3.848], [-3.079, -9.796, 3.848], [-1.539, -2.177, 3.848], [-3.079, -5.442, 3.848], [1.539, -6.531, 3.848], [0.0, -9.796, 3.848], [-4.618, -6.531, 3.848], [0.0, -5.442, 3.848], [-0.001, -8.7, 5.384], [-4.621, -3.257, 5.402], [0.003, -4.355, 5.377], [-1.542, -7.618, 5.389], [0.009, 0.003, 5.376], [-1.546, -3.276, 5.368], [-3.076, -8.71, 5.412], [1.548, -7.617, 5.388], [-3.093, -4.356, 5.385], [-4.615, -7.631, 5.404], [0.012, -1.124, 6.874], [-1.554, -2.16, 6.886], [-1.536, -6.519, 6.916], [0.02, -5.457, 6.902], [-3.103, -5.482, 6.926], [-0.013, -9.784, 6.912], [1.554, -6.548, 6.952], [-1.531, -10.885, 6.967], [-4.63, -6.58, 6.973], [-3.076, -9.782, 6.987], [-1.565, -3.292, 8.332], [1.562, -7.713, 8.429], [-3.05, -4.364, 8.438], [0.025, -0.122, 8.465], [-4.602, -3.301, 8.497], [-0.055, -4.382, 8.442], [-1.514, -7.486, 8.51], [-0.056, -8.726, 8.511], [-4.637, -7.607, 8.634], [-2.912, -8.86, 8.697], [-3.017, -6.67, 9.948], [-1.399, -10.436, 10.023], [-1.807, -2.367, 10.086], [2.171, -6.822, 10.112], [0.578, -1.812, 10.124], [-0.485, -6.329, 10.137], [-4.326, -4.117, 10.644], [0.829, -4.255, 10.79], [-0.281, -8.525, 11.284], [-2.005, -4.493, 11.362], [-2.999, -8.869, 11.407], [2.182, -8.816, 11.484], [-4.039, -6.458, 12.377], [0.075, -10.853, 12.409], [1.094, -6.42, 12.41], [-2.422, -11.263, 12.445], [-1.496, -6.859, 12.446], [-0.374, -2.612, 12.457], [-4.197, -8.705, 13.656], [0.977, -8.741, 13.718], [-3.178, -4.393, 13.615], [-1.588, -9.068, 13.758], [-5.695, -4.735, 13.807], [-0.603, -4.737, 13.784], [-3.661, -11.03, 14.796], [-1.619, -2.349, 14.799], [-2.641, -6.687, 14.804], [-1.11, -11.374, 14.848], [-5.211, -7.014, 14.868], [-0.068, -7.013, 14.876], [-2.742, -8.936, 16.103], [2.385, -8.946, 16.095], [-1.71, -4.59, 16.105], [-0.182, -9.26, 16.157], [-4.266, -4.895, 16.168], [0.857, -4.907, 16.164], [-2.26, -11.237, 17.216], [-0.217, -2.545, 17.211], [-1.237, -6.896, 17.209], [-2.778, -2.852, 17.242], [-3.806, -7.195, 17.256], [1.338, -7.204, 17.294], [-1.324, -9.131, 18.513], [-5.445, -4.773, 18.494], [-0.295, -4.794, 18.516], [1.222, -9.472, 18.561], [-2.857, -5.098, 18.561], [-3.879, -9.439, 18.576], [-3.906, -2.706, 19.605], [-4.939, -7.046, 19.58], [0.167, -7.092, 19.613], [-1.32, -3.082, 19.703], [-2.363, -7.41, 19.686], [-3.422, -11.776, 19.677]]}, "structure_relaxed_in_r2scan": {"lattice_angstrom": [[-6.157, -4.354, 0.0], [3.079, -8.707, 0.0], [-3.496, -0.488, 36.179]], "species": ["V", "V", "V", "Ir", "Ir", "Ir", "Ir", "Ir", "Ir", "V", "V", "V", "Ir", "V", "V", "V", "Ir", "Ir", "Si", "Si", "Si", "Si", "C", "Si", "C", "C", "Si", "Si", "C", "C", "C", "Si", "Si", "C", "Si", "C", "C", "C", "Si", "Si", "Si", "Si", "C", "C", "Si", "C", "Si", "C", "Si", "C", "C", "C", "Si", "C", "Si", "Si", "Si", "C", "Si", "C", "Si", "C", "Si", "C", "Si", "C", "Si", "C", "Si", "C", "Si", "C", "Si", "C", "Si", "C", "Si", "C", "Si", "C", "Si", "C", "Si", "C", "Si", "C", "Si", "C", "Si", "C", "Si", "C", "Si", "C", "Si", "C", "Si", "C", "Si", "C", "Si", "C", "Si", "C", "Si", "C", "Si", "C", "Si", "C", "Si", "C", "Si", "C", "Si", "C", "Si", "C", "Si", "C", "Si", "C", "Si", "C", "Si", "C", "Si", "C", "Si", "C", "Si", "C", "Si", "C", "Si", "C", "C", "Si", "Si", "C", "C", "C", "Si", "Si", "Si", "C", "C", "C", "Si", "Si", "C", "Si", "C", "Si", "C", "Si", "V", "Ir", "V", "V", "Ir", "Ir", "V", "V", "V", "Ir", "Ir", "Ir", "Ir", "Ir", "Ir", "V", "V", "V", "V", "V", "V", "Ir", "Ir", "Ir", "Ir", "Ir", "Ir", "V", "V", "V", "V", "V", "V", "Ir", "Ir", "Ir", "Ir", "Ir", "Ir", "V", "V", "V", "V", "V", "V", "Ir", "Ir", "Ir", "Ir", "Ir", "Ir", "V", "V", "V"], "cartesian_positions_angstrom": [[-0.54, -4.292, -15.364], [-1.621, -8.685, -15.245], [-5.715, -4.415, -15.25], [-3.07, -4.698, -15.225], [0.987, -9.069, -15.186], [-4.092, -9.12, -15.192], [0.01, -6.62, -14.287], [-5.07, -6.725, -14.216], [-1.117, -11.011, -14.19], [-1.539, -2.599, -14.117], [-3.703, -11.537, -13.942], [-2.551, -7.125, -13.784], [-1.55, -4.771, -12.969], [-4.117, -4.449, -12.995], [-0.224, -8.809, -12.988], [0.941, -4.509, -12.972], [-0.292, -0.745, -12.434], [-2.922, -9.487, -12.53], [-4.628, -6.59, -11.698], [1.382, -6.717, -11.707], [-1.343, -10.939, -11.645], [-1.641, -2.466, -11.539], [-3.059, -5.531, -11.509], [-1.486, -6.749, -11.496], [-0.102, -5.441, -11.454], [0.157, -9.817, -11.37], [3.033, -8.67, -10.145], [-3.073, -8.728, -10.148], [-4.641, -7.618, -10.058], [-4.604, -3.289, -10.048], [1.514, -7.553, -9.997], [-3.085, -4.417, -9.973], [-0.009, -4.371, -9.941], [-1.551, -3.34, -9.925], [0.038, -8.702, -9.912], [-1.53, -7.675, -9.909], [-0.009, -1.073, -8.545], [-3.08, -9.793, -8.535], [-4.637, -6.53, -8.497], [-1.539, -10.884, -8.497], [1.539, -6.508, -8.46], [-1.537, -2.179, -8.451], [-3.089, -5.471, -8.44], [-0.003, -5.447, -8.419], [-1.54, -6.543, -8.424], [0.006, -9.81, -8.417], [-3.08, -13.058, -6.968], [-4.626, -7.62, -6.947], [-3.08, -8.706, -6.963], [-1.541, -11.97, -6.947], [1.544, -7.616, -6.928], [-1.538, -3.265, -6.911], [-3.081, -4.354, -6.921], [-1.538, -7.628, -6.902], [-0.004, -4.354, -6.904], [0.004, -8.707, -6.904], [-1.543, -6.531, -5.378], [-3.078, -9.793, -5.406], [-1.537, -2.175, -5.382], [-3.082, -5.442, -5.384], [1.544, -6.53, -5.388], [0.003, -9.796, -5.378], [-4.62, -6.531, -5.397], [-0.0, -5.448, -5.375], [-1.539, -10.884, -5.394], [0.001, -1.082, -5.409], [0.0, -4.354, -3.848], [-1.539, -7.619, -3.848], [0.0, 0.0, -3.848], [-1.539, -3.265, -3.848], [-3.079, -8.708, -3.848], [1.539, -7.619, -3.848], [-3.079, -4.354, -3.848], [-4.618, -7.619, -3.848], [0.0, -8.708, -3.848], [-1.539, -11.973, -3.848], [-4.618, -6.531, -2.309], [0.0, -5.442, -2.309], [-1.539, -10.884, -2.309], [0.0, -1.088, -2.309], [-1.539, -6.531, -2.309], [-3.079, -9.796, -2.309], [-1.539, -2.177, -2.309], [-3.079, -5.442, -2.309], [1.539, -6.531, -2.309], [0.0, -9.796, -2.309], [-3.079, -4.354, -0.77], [-4.618, -7.619, -0.77], [0.0, -8.708, -0.77], [-1.539, -11.973, -0.77], [0.0, -4.354, -0.77], [-1.539, -7.619, -0.77], [0.0, 0.0, -0.77], [-1.539, -3.265, -0.77], [-3.079, -8.708, -0.77], [1.539, -7.619, -0.77], [-1.539, -2.177, 0.77], [-3.079, -5.442, 0.77], [1.539, -6.531, 0.77], [0.0, -9.796, 0.77], [-4.618, -6.531, 0.77], [0.0, -5.442, 0.77], [-1.539, -10.884, 0.77], [0.0, -1.088, 0.77], [-1.539, -6.531, 0.77], [-3.079, -9.796, 0.77], [0.0, 0.0, 2.309], [-1.539, -3.265, 2.309], [-3.079, -8.708, 2.309], [1.539, -7.619, 2.309], [-3.079, -4.354, 2.309], [-4.618, -7.619, 2.309], [0.0, -8.708, 2.309], [-4.618, -3.265, 2.309], [0.0, -4.354, 2.309], [-1.539, -7.619, 2.309], [-1.539, -10.884, 3.848], [0.0, -1.088, 3.848], [-1.539, -6.531, 3.848], [-3.079, -9.796, 3.848], [-1.539, -2.177, 3.848], [-3.079, -5.442, 3.848], [1.539, -6.531, 3.848], [0.0, -9.796, 3.848], [-4.618, -6.531, 3.848], [0.0, -5.442, 3.848], [-0.004, -8.702, 5.387], [-4.62, -3.256, 5.4], [0.003, -4.352, 5.381], [-1.542, -7.615, 5.389], [0.011, 0.006, 5.375], [-1.543, -3.268, 5.376], [-3.077, -8.706, 5.403], [1.548, -7.621, 5.384], [-3.088, -4.348, 5.389], [-4.614, -7.624, 5.406], [0.016, -1.103, 6.881], [-1.544, -2.143, 6.884], [-1.538, -6.516, 6.921], [0.017, -5.455, 6.904], [-3.09, -5.464, 6.945], [-0.016, -9.788, 6.915], [1.554, -6.54, 6.934], [-1.534, -10.888, 6.962], [-4.624, -6.563, 6.973], [-3.075, -9.781, 6.966], [-1.532, -3.248, 8.354], [1.546, -7.698, 8.422], [-3.023, -4.31, 8.444], [0.032, -0.113, 8.475], [-4.6, -3.285, 8.501], [-0.044, -4.382, 8.448], [-1.519, -7.494, 8.507], [-0.065, -8.722, 8.508], [-4.62, -7.598, 8.62], [-2.946, -8.84, 8.648], [-2.967, -6.702, 9.969], [-1.445, -10.387, 10.015], [-1.783, -2.25, 10.07], [2.2, -6.781, 10.052], [0.643, -1.83, 10.119], [-0.485, -6.281, 10.122], [-4.354, -4.09, 10.562], [0.779, -4.236, 10.876], [-0.296, -8.537, 11.272], [-2.026, -4.46, 11.31], [-3.003, -8.806, 11.407], [2.201, -8.787, 11.441], [-4.001, -6.388, 12.366], [0.126, -10.796, 12.389], [1.144, -6.392, 12.365], [-2.392, -11.2, 12.427], [-1.458, -6.824, 12.419], [-0.35, -2.529, 12.436], [-4.122, -8.67, 13.66], [1.06, -8.693, 13.728], [-3.087, -4.365, 13.579], [-1.533, -9.023, 13.74], [-5.624, -4.656, 13.758], [-0.528, -4.662, 13.711], [-3.606, -10.964, 14.76], [-1.574, -2.286, 14.782], [-2.598, -6.635, 14.784], [-1.046, -11.338, 14.817], [-5.171, -6.958, 14.822], [-0.023, -6.965, 14.834], [-2.696, -8.861, 16.121], [2.443, -8.87, 16.094], [-1.652, -4.531, 16.096], [-0.135, -9.187, 16.143], [-4.214, -4.828, 16.135], [0.898, -4.836, 16.135], [-2.219, -11.165, 17.185], [-0.179, -2.481, 17.188], [-1.197, -6.829, 17.19], [-2.729, -2.789, 17.194], [-3.782, -7.129, 17.232], [1.375, -7.134, 17.251], [-1.292, -9.038, 18.525], [-5.421, -4.703, 18.448], [-0.264, -4.704, 18.524], [1.263, -9.381, 18.56], [-2.82, -5.013, 18.541], [-3.863, -9.36, 18.568], [-3.884, -2.628, 19.569], [-4.944, -6.988, 19.609], [0.193, -7.013, 19.62], [-1.299, -2.945, 19.668], [-2.35, -7.29, 19.627], [-3.385, -11.673, 19.623]]}}, {"contact_face": "(111)", "contact_strains_percent": [1.8, -4.4], "area_angstrom2": 67.0, "formula": "C66Ir33Si68V32", "electron_barrier_eV": 0.51, "hole_barrier_eV": 1.71, "interface_energy_J_per_m2": 2.59, "rough_electron_barriers_at_the_semiconductors_upper_and_lower_faces_from_the_field_in_its_middle_eV": [0.72, 0.31], "k_mesh": [6, 2, 1], "largest_force_eV_per_angstrom": 0.118, "relaxation_settled": true, "thickest_mixed_layer_angstrom": 0.0, "contact_atoms": 65, "contact_atoms_over_3.6_angstrom_from_the_semiconductors": 40, "structure_from_the_learned_potential": {"lattice_angstrom": [[3.079, 4.354, 0.0], [-9.236, 8.707, 0.0], [-4.463, 2.595, 34.349]], "species": ["V", "V", "V", "Ir", "Ir", "Ir", "V", "Ir", "V", "Ir", "Ir", "V", "Ir", "V", "V", "Ir", "Ir", "Si", "C", "Si", "C", "Si", "Si", "C", "Si", "Si", "Si", "C", "Si", "C", "Si", "Si", "C", "C", "C", "C", "C", "C", "Si", "C", "Si", "C", "Si", "Si", "Si", "Si", "C", "Si", "C", "Si", "C", "Si", "C", "Si", "C", "Si", "C", "Si", "C", "Si", "C", "Si", "C", "Si", "C", "Si", "C", "Si", "C", "Si", "C", "Si", "C", "Si", "C", "Si", "C", "Si", "C", "Si", "C", "Si", "C", "Si", "C", "Si", "C", "Si", "C", "Si", "C", "Si", "C", "Si", "C", "Si", "C", "Si", "C", "Si", "C", "Si", "C", "Si", "C", "Si", "C", "Si", "C", "Si", "C", "Si", "C", "Si", "C", "Si", "C", "Si", "C", "Si", "C", "Si", "C", "Si", "C", "Si", "Si", "Si", "C", "C", "Si", "C", "C", "Si", "C", "C", "C", "Si", "C", "Si", "C", "Si", "C", "Si", "Si", "Si", "Si", "C", "C", "Si", "C", "V", "V", "V", "Ir", "Ir", "Ir", "V", "V", "Ir", "V", "Ir", "Ir", "V", "Ir", "V", "Ir", "V", "Ir", "V", "V", "V", "Ir", "Ir", "Ir", "Ir", "Ir", "Ir", "V", "V", "V", "V", "V", "V", "Ir", "Ir", "Ir", "Ir", "Ir", "Ir", "V", "V", "V", "V", "V", "V", "Ir", "Ir", "Ir"], "cartesian_positions_angstrom": [[-1.69, 3.245, -13.738], [-7.541, 9.92, -13.494], [-4.987, 6.204, -13.484], [-5.952, 12.083, -13.594], [-3.161, 8.241, -13.54], [-0.242, 5.648, -13.369], [0.938, 3.326, -12.6], [-3.824, 3.967, -12.438], [-4.773, 9.714, -12.375], [-6.582, 7.803, -12.359], [-0.83, 1.312, -12.112], [-2.604, 6.391, -11.954], [-1.292, 4.032, -11.421], [-5.654, 11.478, -11.11], [-0.03, 6.365, -10.919], [-4.963, 5.959, -10.77], [-7.67, 10.092, -10.785], [-3.196, 8.391, -10.228], [-4.562, 9.773, -10.115], [-6.008, 8.503, -10.124], [-1.732, 5.699, -10.122], [0.472, 3.7, -10.053], [-3.235, 4.54, -10.031], [1.403, 5.345, -9.902], [-0.055, 0.223, -9.737], [-4.565, 10.844, -8.511], [-4.634, 6.578, -8.494], [-3.133, 3.3, -8.528], [-1.583, 6.551, -8.47], [-3.084, 7.647, -8.466], [-7.654, 10.801, -8.453], [-1.577, 2.196, -8.442], [-6.176, 7.643, -8.44], [-6.118, 11.939, -8.436], [0.017, 3.16, -8.356], [-1.54, 5.436, -6.956], [-4.62, 5.456, -6.956], [-4.614, 9.793, -6.946], [-3.076, 8.722, -6.941], [1.522, 5.432, -6.92], [-3.095, 4.371, -6.946], [-7.68, 9.765, -6.899], [-6.148, 8.704, -6.911], [-0.003, 4.34, -6.918], [0.008, -0.007, -6.895], [-4.612, 10.881, -5.39], [-6.151, 7.612, -5.386], [-1.542, 6.53, -5.393], [-3.082, 3.27, -5.41], [-4.613, 6.533, -5.391], [-3.075, 7.623, -5.401], [-7.699, 10.884, -5.376], [-6.158, 11.964, -5.379], [-1.545, 2.177, -5.379], [-0.006, 3.261, -5.379], [-6.157, 8.708, -3.848], [-4.618, 9.796, -3.848], [-3.079, 4.354, -3.848], [-1.539, 5.442, -3.848], [-3.079, 8.708, -3.848], [-4.618, 5.442, -3.848], [-9.236, 8.708, -3.848], [-7.696, 9.796, -3.848], [0.0, 4.354, -3.848], [1.539, 5.442, -3.848], [-4.618, 10.884, -2.309], [-6.157, 7.619, -2.309], [-1.539, 6.531, -2.309], [-3.079, 3.265, -2.309], [-4.618, 6.531, -2.309], [-3.079, 7.619, -2.309], [-7.696, 10.884, -2.309], [-6.157, 11.973, -2.309], [-1.539, 2.177, -2.309], [0.0, 3.265, -2.309], [-6.157, 8.708, -0.77], [-4.618, 9.796, -0.77], [-3.079, 4.354, -0.77], [-1.539, 5.442, -0.77], [-3.079, 8.708, -0.77], [-4.618, 5.442, -0.77], [-9.236, 8.708, -0.77], [-7.696, 9.796, -0.77], [0.0, 4.354, -0.77], [1.539, 5.442, -0.77], [-4.618, 10.884, 0.77], [-6.157, 7.619, 0.77], [-1.539, 6.531, 0.77], [-3.079, 3.265, 0.77], [-4.618, 6.531, 0.77], [-3.079, 7.619, 0.77], [-7.696, 10.884, 0.77], [-6.157, 11.973, 0.77], [-1.539, 2.177, 0.77], [0.0, 3.265, 0.77], [-6.157, 8.708, 2.309], [-4.618, 9.796, 2.309], [-3.079, 4.354, 2.309], [-1.539, 5.442, 2.309], [-3.079, 8.708, 2.309], [-4.618, 5.442, 2.309], [-9.236, 8.708, 2.309], [-7.696, 9.796, 2.309], [0.0, 4.354, 2.309], [1.539, 5.442, 2.309], [-4.618, 10.884, 3.848], [-6.157, 7.619, 3.848], [-1.539, 6.531, 3.848], [-3.079, 3.265, 3.848], [-4.618, 6.531, 3.848], [-3.079, 7.619, 3.848], [-7.696, 10.884, 3.848], [-6.157, 11.973, 3.848], [-1.539, 2.177, 3.848], [0.0, 3.265, 3.848], [-6.156, 8.718, 5.386], [-4.611, 9.8, 5.376], [-3.086, 4.351, 5.382], [-1.542, 5.429, 5.386], [-3.073, 8.711, 5.39], [-4.618, 5.451, 5.394], [-9.233, 8.699, 5.414], [-7.699, 9.798, 5.398], [0.0, 4.344, 5.381], [1.538, 5.43, 5.383], [-4.606, 10.9, 6.905], [-1.553, 6.511, 6.916], [-1.534, 2.157, 6.916], [-0.008, 3.242, 6.912], [-3.079, 3.242, 6.911], [-4.627, 6.561, 6.937], [-6.16, 7.649, 6.935], [-3.07, 7.618, 6.941], [1.536, 2.16, 6.968], [-6.154, 11.953, 6.977], [-4.613, 9.799, 8.394], [1.554, 5.371, 8.408], [0.031, 4.318, 8.432], [-4.644, 5.475, 8.451], [-3.167, 4.348, 8.453], [-1.532, 5.398, 8.497], [-6.16, 8.77, 8.484], [-7.714, 9.806, 8.503], [-3.089, 8.717, 8.494], [-6.13, 12.989, 8.604], [-1.312, 6.892, 9.684], [-4.436, 10.81, 9.957], [-0.044, 3.261, 9.966], [-6.092, 7.705, 9.986], [-1.31, 1.864, 10.026], [-2.999, 7.619, 10.061], [-4.684, 6.44, 10.203], [1.286, 1.855, 10.386], [-1.642, 4.339, 10.68], [-6.151, 12.132, 10.973], [-3.177, 9.252, 11.355], [-0.022, 6.38, 11.466], [0.601, 3.981, 11.869], [-2.53, 6.857, 11.988], [-6.602, 7.614, 12.112], [-5.481, 9.838, 12.134], [-3.616, 4.654, 12.254], [-0.517, 1.615, 12.292], [-8.516, 8.624, 13.432], [-7.249, 11.055, 13.456], [-5.404, 5.84, 13.536], [-1.101, 5.175, 13.6], [-2.35, 2.916, 13.668], [-4.133, 8.089, 13.594], [-0.241, 2.962, 14.548], [-3.337, 5.818, 14.592], [-6.429, 8.769, 14.474], [1.465, 4.946, 14.622], [-1.577, 7.825, 14.596], [-4.641, 10.774, 14.498], [-8.32, 9.833, 15.876], [-2.158, 4.002, 16.038], [-5.226, 6.978, 15.932], [-6.538, 11.861, 15.908], [-0.424, 5.999, 16.021], [-3.43, 8.937, 15.904], [-1.394, 1.702, 17.027], [-4.423, 4.635, 16.963], [-7.479, 7.685, 17.001], [0.402, 3.686, 17.047], [-2.678, 6.708, 17.033], [-5.692, 9.666, 16.829], [2.866, 4.199, 18.294], [-0.208, 7.199, 18.41], [-3.211, 10.169, 18.16], [-7.645, 10.473, 18.36], [-1.438, 4.81, 18.474], [-4.711, 7.952, 18.417], [0.694, 4.643, 19.62], [-2.44, 7.994, 19.586], [-5.484, 10.361, 19.389], [-0.739, 2.441, 19.462], [-3.761, 5.668, 19.309], [-7.118, 8.212, 19.757]]}, "structure_relaxed_in_r2scan": {"lattice_angstrom": [[3.079, 4.354, 0.0], [-9.236, 8.707, 0.0], [-4.425, 2.774, 34.319]], "species": ["V", "V", "V", "Ir", "Ir", "Ir", "V", "Ir", "V", "Ir", "Ir", "V", "Ir", "V", "V", "Ir", "Ir", "Si", "C", "Si", "C", "Si", "Si", "C", "Si", "Si", "Si", "C", "Si", "C", "Si", "Si", "C", "C", "C", "C", "C", "C", "Si", "C", "Si", "C", "Si", "Si", "Si", "Si", "C", "Si", "C", "Si", "C", "Si", "C", "Si", "C", "Si", "C", "Si", "C", "Si", "C", "Si", "C", "Si", "C", "Si", "C", "Si", "C", "Si", "C", "Si", "C", "Si", "C", "Si", "C", "Si", "C", "Si", "C", "Si", "C", "Si", "C", "Si", "C", "Si", "C", "Si", "C", "Si", "C", "Si", "C", "Si", "C", "Si", "C", "Si", "C", "Si", "C", "Si", "C", "Si", "C", "Si", "C", "Si", "C", "Si", "C", "Si", "C", "Si", "C", "Si", "C", "Si", "C", "Si", "C", "Si", "C", "Si", "Si", "Si", "C", "C", "Si", "C", "C", "Si", "C", "C", "C", "Si", "C", "Si", "C", "Si", "C", "Si", "Si", "Si", "Si", "C", "C", "Si", "C", "V", "V", "V", "Ir", "Ir", "Ir", "V", "V", "Ir", "V", "Ir", "Ir", "V", "Ir", "V", "Ir", "V", "Ir", "V", "V", "V", "Ir", "Ir", "Ir", "Ir", "Ir", "Ir", "V", "V", "V", "V", "V", "V", "Ir", "Ir", "Ir", "Ir", "Ir", "Ir", "V", "V", "V", "V", "V", "V", "Ir", "Ir", "Ir"], "cartesian_positions_angstrom": [[-1.654, 3.265, -13.732], [-7.598, 9.822, -13.466], [-4.861, 6.253, -13.468], [-5.912, 11.945, -13.572], [-3.055, 8.26, -13.668], [-0.187, 5.699, -13.369], [0.951, 3.294, -12.605], [-3.779, 3.984, -12.446], [-4.643, 9.617, -12.358], [-6.494, 7.775, -12.369], [-0.804, 1.303, -12.051], [-2.583, 6.477, -11.916], [-1.256, 4.095, -11.459], [-5.58, 11.417, -11.174], [0.0, 6.339, -10.92], [-5.05, 5.873, -10.778], [-7.66, 10.112, -10.722], [-3.171, 8.293, -10.214], [-4.486, 9.777, -10.127], [-5.994, 8.526, -10.129], [-1.737, 5.736, -10.122], [0.466, 3.691, -10.059], [-3.218, 4.549, -10.064], [1.416, 5.334, -9.91], [-0.055, 0.169, -9.772], [-4.556, 10.854, -8.507], [-4.648, 6.55, -8.506], [-3.122, 3.31, -8.542], [-1.586, 6.556, -8.462], [-3.103, 7.619, -8.441], [-7.654, 10.821, -8.435], [-1.565, 2.193, -8.455], [-6.164, 7.649, -8.446], [-6.115, 11.943, -8.415], [0.012, 3.171, -8.351], [-1.543, 5.44, -6.948], [-4.628, 5.446, -6.952], [-4.611, 9.8, -6.943], [-3.083, 8.714, -6.94], [1.52, 5.435, -6.923], [-3.098, 4.372, -6.947], [-7.675, 9.774, -6.888], [-6.147, 8.709, -6.914], [-0.009, 4.345, -6.918], [0.017, 0.006, -6.892], [-4.614, 10.886, -5.393], [-6.15, 7.614, -5.386], [-1.545, 6.532, -5.393], [-3.083, 3.268, -5.409], [-4.615, 6.53, -5.396], [-3.079, 7.622, -5.396], [-7.698, 10.889, -5.377], [-6.16, 11.972, -5.378], [-1.544, 2.178, -5.384], [-0.006, 3.265, -5.377], [-6.157, 8.708, -3.848], [-4.618, 9.796, -3.848], [-3.079, 4.354, -3.848], [-1.539, 5.442, -3.848], [-3.079, 8.708, -3.848], [-4.618, 5.442, -3.848], [-9.236, 8.708, -3.848], [-7.696, 9.796, -3.848], [0.0, 4.354, -3.848], [1.539, 5.442, -3.848], [-4.618, 10.884, -2.309], [-6.157, 7.619, -2.309], [-1.539, 6.531, -2.309], [-3.079, 3.265, -2.309], [-4.618, 6.531, -2.309], [-3.079, 7.619, -2.309], [-7.696, 10.884, -2.309], [-6.157, 11.973, -2.309], [-1.539, 2.177, -2.309], [0.0, 3.265, -2.309], [-6.157, 8.708, -0.77], [-4.618, 9.796, -0.77], [-3.079, 4.354, -0.77], [-1.539, 5.442, -0.77], [-3.079, 8.708, -0.77], [-4.618, 5.442, -0.77], [-9.236, 8.708, -0.77], [-7.696, 9.796, -0.77], [0.0, 4.354, -0.77], [1.539, 5.442, -0.77], [-4.618, 10.884, 0.77], [-6.157, 7.619, 0.77], [-1.539, 6.531, 0.77], [-3.079, 3.265, 0.77], [-4.618, 6.531, 0.77], [-3.079, 7.619, 0.77], [-7.696, 10.884, 0.77], [-6.157, 11.973, 0.77], [-1.539, 2.177, 0.77], [0.0, 3.265, 0.77], [-6.157, 8.708, 2.309], [-4.618, 9.796, 2.309], [-3.079, 4.354, 2.309], [-1.539, 5.442, 2.309], [-3.079, 8.708, 2.309], [-4.618, 5.442, 2.309], [-9.236, 8.708, 2.309], [-7.696, 9.796, 2.309], [0.0, 4.354, 2.309], [1.539, 5.442, 2.309], [-4.618, 10.884, 3.848], [-6.157, 7.619, 3.848], [-1.539, 6.531, 3.848], [-3.079, 3.265, 3.848], [-4.618, 6.531, 3.848], [-3.079, 7.619, 3.848], [-7.696, 10.884, 3.848], [-6.157, 11.973, 3.848], [-1.539, 2.177, 3.848], [0.0, 3.265, 3.848], [-6.155, 8.719, 5.391], [-4.609, 9.799, 5.372], [-3.086, 4.358, 5.383], [-1.539, 5.433, 5.387], [-3.072, 8.714, 5.386], [-4.617, 5.456, 5.398], [-9.23, 8.703, 5.411], [-7.697, 9.801, 5.394], [0.004, 4.35, 5.38], [1.539, 5.437, 5.384], [-4.606, 10.896, 6.899], [-1.55, 6.522, 6.911], [-1.528, 2.167, 6.918], [-0.002, 3.251, 6.908], [-3.075, 3.254, 6.915], [-4.622, 6.572, 6.944], [-6.16, 7.65, 6.938], [-3.064, 7.622, 6.927], [1.54, 2.164, 6.96], [-6.151, 11.949, 6.955], [-4.603, 9.794, 8.387], [1.569, 5.369, 8.397], [0.039, 4.331, 8.42], [-4.646, 5.51, 8.473], [-3.176, 4.383, 8.452], [-1.524, 5.414, 8.506], [-6.158, 8.772, 8.487], [-7.719, 9.796, 8.489], [-3.069, 8.726, 8.475], [-6.119, 12.979, 8.571], [-1.292, 6.902, 9.691], [-4.436, 10.766, 9.968], [-0.056, 3.268, 9.946], [-6.131, 7.749, 10.042], [-1.308, 1.826, 10.027], [-2.987, 7.612, 10.016], [-4.705, 6.524, 10.278], [1.294, 1.914, 10.361], [-1.631, 4.294, 10.726], [-6.174, 12.058, 10.931], [-3.197, 9.209, 11.34], [-0.024, 6.333, 11.462], [0.565, 3.926, 11.941], [-2.52, 6.847, 11.976], [-6.642, 7.534, 12.159], [-5.505, 9.733, 12.139], [-3.647, 4.666, 12.217], [-0.514, 1.563, 12.257], [-8.598, 8.541, 13.43], [-7.268, 10.965, 13.467], [-5.451, 5.765, 13.572], [-1.118, 5.126, 13.575], [-2.348, 2.859, 13.644], [-4.161, 8.058, 13.58], [-0.274, 2.898, 14.557], [-3.349, 5.797, 14.538], [-6.5, 8.669, 14.487], [1.446, 4.893, 14.596], [-1.584, 7.788, 14.555], [-4.686, 10.683, 14.525], [-8.341, 9.78, 15.885], [-2.14, 4.013, 16.001], [-5.188, 6.949, 15.92], [-6.518, 11.797, 15.917], [-0.394, 6.012, 15.986], [-3.413, 8.911, 15.906], [-1.4, 1.716, 16.996], [-4.413, 4.635, 16.943], [-7.502, 7.587, 16.914], [0.428, 3.724, 17.006], [-2.616, 6.718, 17.001], [-5.725, 9.559, 16.931], [2.92, 4.248, 18.292], [-0.132, 7.239, 18.404], [-3.101, 10.225, 18.166], [-7.637, 10.58, 18.27], [-1.363, 4.849, 18.442], [-4.415, 7.967, 18.4], [0.808, 4.787, 19.573], [-2.298, 8.069, 19.64], [-5.304, 10.592, 19.363], [-0.649, 2.578, 19.423], [-3.643, 5.71, 19.295], [-6.904, 8.408, 19.493]]}}], "notes_on_the_results": {"notes": ["the search could add or remove atoms at the chemical potentials given, as if from a reservoir, and the interface energy includes what that gained; had the two crystals been their only source, with pure elements left over, the same cells would give 2.54 J/m², or less if those elements reacted in turn"]}, "run_times": ["structure search with the learned potential PET-MAD, 3 runs (159 to 210 atoms): 596 to 917 s each on 16 vCPUs (Intel Xeon).", "r²SCAN relaxation in our DFT code, 3 runs (159 to 210 atoms): 322 to 970 s each on 16 vCPUs (AMD EPYC, Intel Xeon).", "r²SCAN single point in our DFT code (159 atoms): 1,094 s on 16 vCPUs (Intel Xeon).", "r²SCAN single point in our DFT code, 2 runs (199 to 210 atoms): 238 to 273 s each on 16 vCPUs (AMD EPYC)."]}